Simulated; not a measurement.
{"formula": "CePt4In", "space_group": "F-43m", "property": "surface energy and work function", "of": {"face": "(1 1 1)", "terminations": ["3 Pt, with In at 1.65 Å beneath it as cut", "Ce, with Pt at 0.56 Å beneath it as cut"]}, "method": {"name": "r²SCAN on a slab", "program": "dft", "known_error": "In our r²SCAN tests, work functions were 0.2 eV too low on average and up to 0.7 (37 faces of 16 crystals), and five elements' mean surface energies within 21% of measurement; compounds' are untested."}, "notes": ["The slab has no spin, so any moment that Ce would take up at the face is left out.", "The surface stress is rough: in our test on one face of a metal, it went from 0.8 to 1.9 N/m with the mesh and the thickness.", "The cut breaks 23.9 Ce–Pt (3.16 Å), 11.9 Pt–In (3.16 Å), 11.9 Pt–Pt (2.71 Å) and 4.0 Ce–In (3.30 Å) bonds per nm², for the two new faces together.", "The slab's two sides differ, so its energy and stress are their means, and any pair of numbers is in the order of the terminations.", "The slab is bare and stoichiometric. A learned potential (PET-OMat) chose its cut and starting positions, from which r²SCAN relaxed it, with its middle held. A reconstruction may have been missed, and no other thickness was tried.", "The values leave out spin–orbit coupling.", "The remaining notes are on the crystal's structure and ground state.", "r²SCAN leaves the 4f electron of trivalent Ce at the Fermi level, which can make an insulator a metal. A partly filled 4f shell has several states in r²SCAN, and a calculation can end in one that is up to 0.1 eV per atom above the lowest."], "caution": "Some of these results are doubtful; see the notes after them.", "structure": {"cell": {"a": 7.621}, "sites": [["Ce", "4a", 0, 0, 0], ["Pt", "16e", 0.6244, 0.6244, 0.6244], ["In", "4c", 0.25, 0.25, 0.25]], "relaxed_in": "r²SCAN", "starting_structure": "a calculated one from the Materials Project", "slab": {"atoms": 24, "thickness_A": 17.6, "surface_cell": {"a": 5.39, "b": 5.39, "gamma": 120.0}}}, "values": {"mean_surface_energy_J_per_m2": 1.47, "work_function_eV": [4.64, 3.49], "mean_tensile_surface_stress_averaged_over_directions_N_per_m": 1.1, "outer_atoms_move_out_from_slab_middle_A": [{"Pt": -0.11}, {"Ce": -0.21}]}, "ground_state": {"method": "r²SCAN", "program": "dft", "energy_above_hull_meV_per_atom": 7, "magnetic_order": "none", "kind_of_order_is_decided_in_this_method": false}, "notes_on_the_results": {"notes": ["Relaxing moves In atoms by up to 1.8 Å, so the values are of a face that has rearranged, and may no longer end as it was cut.", "Another cut of this face gives 1.43 J/m², as the mean of its two sides.", "Another cut of this face gives 1.44 J/m², as the mean of its two sides.", "The remaining notes are on the crystal's structure and ground state.", "A rougher run with a net moment of 1 μB held in the primitive cell lay 13.4 meV per atom lower, so a state with moments probably lies lower."]}, "run_times": {"this_property": ["The learned potential PET-OMat, first guess at the structure, which DFT may not use (6 atoms): 9 s on 4 vCPUs (AMD EPYC).", "The learned potential PET-OMat, screening and relaxations of candidate slabs, 3 runs (at most 112 atoms): from 88 s (1 face) to 4.5 min (7 faces) on 16 vCPUs (AMD EPYC), summing to 8.0 min.", "r²SCAN relaxation in a fixed cell, 6 runs (cell with vacuum): from 30 s (24 atoms, 49 k-points, 5 steps) to 4.2 min (48 atoms, 28 k-points, 7 steps) on 16 vCPUs (AMD EPYC), summing to 10 min.", "r²SCAN single point, 8 runs: from 30 s (24 atoms, 121 k-points, cell with vacuum) to 4.4 min (48 atoms, 66 k-points, cell with vacuum) on 16 vCPUs (AMD EPYC), summing to 16 min.", "r²SCAN single point, 2 runs (6 atoms): 90 s (1,815 k-points) and 3.0 min (2,200 k-points) on 4 vCPUs (AMD EPYC).", "Together these used 9.5 vCPU-hours.", "These runs were for 6 cuts of its faces together."]}}